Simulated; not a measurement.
{"material": "amorphous SiO₂/largely crystalline HfO₂ with an oxide layer of 75% Ti and 25% C", "family": "dipole layers between amorphous silica and largely crystalline hafnia", "design": {"dopant": "Ti", "codopant": "C", "share": 25}, "added_cations_1e14_per_cm2": {"C": 1.81, "Ti": 5.44}, "method": "Learned potentials made this structure. NEP89 quenched the two films, and PET-MAD relaxed them, and then, with every mass set to 25 u, melted the middle of the stack at 5000 K, held it at 3200 K for 4.5 ps, cooled it to 1400 K in 9 ps and then to 100 K, and relaxed it. r²SCAN at 500 eV (PAW, Γ point, dipole correction) then relaxed it for up to 12 steps, towards 0.12 eV/Å. Atoms tagged 0 stayed where the potentials put them, and those tagged 2 moved as one body. The undoped stacks' and crystalline oxides' values were calculated beforehand in the DFT code, with the same PAW files. A threshold shift is the vacuum step of a blank, which is the same stack with a layer of HfO₂, less this stack's. In trials with C alone, no chain of bonds joined the silica to the hafnia in 12 of 16 cells. The shift of such a cell is that of two separate faces with the oxide between them, and not of a bonded gate stack. About half of the carbon was free CO₂.", "check_against_measurements": "This method missed its check: for six elements, differences between mean shifts were 0.32 V off, where 0.25 was allowed and predicting no change gives 0.44. That supports a large change's direction, and not its size. The other quantities are unchecked. No measured shift was compared for C. Measured with Ti alone, in other stacks: about +0.25 V for 1 nm of its oxide (Maeng et al., Applied Physics Letters 96, 082905, 2010).", "limits": "There is no silicon channel, gate metal or fixed charge, and the layer was put at the interface by hand. The potentials have no explicit long-range electrostatics. PET-MAD's energies favour large dipoles more than r²SCAN's do, so it probably exaggerates differences between layers. The slab's free faces can set its gap. The melt's height is fixed by an assumed volume for each oxide, which the added thickness mostly repeats.", "note": "This is one small glass. Its step scatters from glass to glass by 0.6 to 1.2 V, depending on the layer, so only the mean of many is a prediction. A state's shares are as the DFT code divides it among the atoms, and another division would give other shares.", "zero_of_the_shifts": "The blank only adds HfO₂ to HfO₂, which should shift nothing, yet its vacuum step lies 0.26 ± 0.05 V from that of the stack with no layer, for an unknown cause. So the zero of these shifts is unsure by about that much, and those from the blank were mostly more negative than the measured ones. This layer's mean shift is negative from the blank and positive from the stack with no layer, so the calculation doesn't show which way it moves a threshold.", "threshold_shift_of_all_cells_V": {"mean": -0.143, "standard_error": 0.059, "cells": 124, "mean_from_the_stack_with_no_layer": 0.131}, "r2SCAN": {"vacuum_step_hafnia_less_silica_eV": -1.444, "slab_gap_eV": 3.398, "highest_filled_state_shares": {"Si": 0.0, "O": 0.95, "Hf": 0.04, "Ti": 0.01, "C": 0.0}, "lowest_empty_state_shares": {"Si": 0.01, "O": 0.24, "Hf": 0.04, "Ti": 0.72, "C": 0.0}, "threshold_shift_V": -0.182, "largest_force_left_eV_per_angstrom": 0.1, "dopants": {"C": {"effective_coordination_number": 2.0, "oxygen_bond_angstrom": 1.159, "share_of_its_oxygens_on_Si": 0.0, "share_of_its_oxygens_on_Hf": 0.25}, "Ti": {"effective_coordination_number": 4.25, "oxygen_bond_angstrom": 1.854, "share_of_its_oxygens_on_Si": 0.42, "share_of_its_oxygens_on_Hf": 0.62}}, "Si_O_Si_bridges": 39, "oxygens_on_one_Si": 18, "O_O_bonds": 0}, "structure_from_the_learned_potentials": {"cell_angstrom": [10.5, 10.5, 29.0], "elements": "Si Si O O Si O O Si O Si Si Si O O O O Si Si O O O O Si O O O O O Si O Si O O O O O Si O Si O Si O O O O O O O O O Si O Si Si Si Si O Si O O O O O Si Si O O O O O O Si O O O O O O Hf O O O O O Hf O O Hf O Hf O O Hf O O O Hf Hf O Hf Hf O O Hf O O O O Hf Hf O Hf Hf Hf O O O O Hf O O O O O O O Hf O Hf Hf O O Hf O O O O Hf Hf Hf O Hf O O Ti Ti O O O O O O O C O O Ti Ti O Ti O O O O Ti O C O", "tags": "100111101110010111010010101001011010100111000111111010001110000100111010112212212112222221111121121222211212222121211112221111112122212121211122111111111111111111111111", "positions_angstrom": [[9.329, 6.272, 16.782], [10.06, 7.42, 6.208], [2.42, 7.739, 7.346], [3.565, 7.753, 9.558], [0.462, 2.048, 14.179], [0.685, 3.557, 9.354], [7.862, 5.114, 10.389], [6.4, 3.985, 6.754], [6.153, 0.629, 10.898], [2.517, 1.613, 11.771], [7.836, 1.615, 14.364], [7.18, 6.887, 5.902], [9.618, 8.591, 7.26], [4.03, 1.29, 12.326], [2.889, 2.609, 8.271], [0.422, 9.373, 9.581], [1.296, 4.243, 10.704], [7.405, 3.856, 9.527], [6.654, 5.325, 5.812], [1.941, 5.726, 10.541], [2.307, 5.9, 5.551], [6.117, 7.909, 5.171], [8.11, 6.436, 11.31], [0.992, 3.598, 6.745], [4.221, 4.932, 9.673], [8.722, 7.001, 5.342], [9.383, 9.757, 11.689], [6.251, 1.048, 8.318], [8.091, 9.01, 7.625], [8.535, 5.815, 12.801], [3.432, 8.661, 8.197], [2.088, 0.656, 10.534], [1.394, 1.465, 12.966], [0.709, 1.144, 8.192], [7.742, 3.21, 14.373], [4.889, 4.062, 7.324], [1.814, 7.656, 14.238], [2.571, 5.163, 8.025], [4.986, 8.916, 5.796], [0.187, 10.024, 15.399], [1.47, 0.043, 9.151], [9.258, 7.382, 10.619], [0.806, 8.001, 5.304], [0.138, 6.085, 6.969], [6.625, 2.439, 6.173], [6.621, 1.089, 13.4], [8.132, 2.363, 9.77], [3.458, 10.165, 15.594], [0.13, 4.503, 11.795], [5.936, 3.143, 9.889], [3.465, 6.262, 10.278], [2.778, 10.134, 8.189], [9.459, 8.987, 10.266], [1.266, 2.675, 8.079], [3.678, 4.028, 8.391], [6.469, 0.862, 6.694], [6.771, 7.294, 11.545], [5.493, 0.476, 12.383], [7.871, 0.804, 15.749], [7.447, 4.266, 7.954], [7.717, 10.283, 6.638], [4.834, 8.659, 7.402], [3.55, 8.438, 5.11], [6.623, 1.643, 9.762], [1.484, 5.181, 6.799], [7.299, 7.582, 7.388], [2.401, 3.159, 11.266], [8.25, 9.404, 9.21], [9.484, 1.268, 13.819], [5.354, 0.035, 5.769], [5.234, 9.428, 12.722], [2.321, 7.546, 5.732], [1.852, 10.113, 17.977], [0.115, 3.608, 14.272], [3.548, 4.385, 23.839], [5.993, 7.88, 23.887], [0.095, 5.451, 17.341], [6.313, 6.128, 22.075], [7.43, 0.88, 22.355], [9.914, 10.439, 18.022], [3.592, 6.124, 21.879], [10.37, 7.748, 19.414], [2.557, 7.82, 20.163], [8.847, 9.627, 21.878], [7.43, 4.379, 22.361], [8.801, 7.88, 23.836], [3.547, 0.88, 23.83], [2.182, 7.877, 22.357], [5.988, 0.875, 23.88], [6.511, 4.544, 18.279], [7.628, 4.515, 20.199], [3.853, 5.966, 16.062], [8.867, 9.768, 19.727], [5.872, 8.155, 16.745], [8.795, 0.882, 23.831], [4.574, 0.875, 19.086], [8.858, 9.684, 16.373], [10.095, 6.127, 23.464], [9.869, 7.796, 16.786], [2.182, 4.379, 22.361], [4.846, 9.626, 23.458], [6.312, 2.63, 22.073], [1.067, 9.628, 22.077], [7.127, 5.1, 14.599], [1.85, 7.978, 15.898], [5.992, 4.375, 23.89], [1.068, 6.23, 13.986], [8.84, 2.633, 21.879], [4.844, 6.126, 23.466], [2.178, 0.88, 22.359], [3.591, 2.636, 21.88], [9.088, 6.243, 19.863], [7.433, 7.877, 22.36], [3.689, 6.058, 19.739], [1.062, 6.127, 22.07], [7.704, 0.854, 20.209], [8.145, 6.108, 17.96], [7.778, 7.863, 20.212], [3.69, 2.447, 19.728], [8.799, 4.385, 23.836], [3.594, 9.625, 21.874], [1.061, 2.628, 22.069], [10.258, 2.585, 18.35], [2.297, 0.797, 20.266], [4.703, 4.051, 19.056], [10.216, 0.869, 20.285], [1.07, 4.202, 18.636], [8.877, 5.757, 15.33], [10.094, 9.627, 23.466], [3.549, 9.701, 19.519], [0.743, 7.876, 23.886], [0.738, 0.88, 23.888], [4.844, 2.628, 23.465], [5.359, 8.922, 19.627], [0.742, 4.376, 23.887], [10.179, 4.526, 19.987], [3.551, 7.878, 23.829], [1.357, 7.698, 17.96], [10.092, 2.628, 23.463], [4.083, 8.303, 15.95], [6.277, 4.782, 16.312], [8.731, 2.646, 19.723], [6.318, 9.626, 22.067], [8.841, 6.13, 21.878], [6.371, 8.033, 18.528], [9.937, 9.703, 13.464], [0.997, 8.712, 13.334], [2.186, 2.5, 18.398], [3.422, 8.258, 17.88], [3.431, 7.713, 14.041], [7.79, 9.224, 18.067], [2.446, 4.393, 20.261], [5.934, 6.641, 14.06], [4.443, 4.252, 13.135], [3.47, 3.692, 16.164], [1.308, 1.742, 15.547], [0.773, 1.063, 18.878], [10.239, 5.151, 13.426], [5.581, 4.11, 12.918], [1.787, 0.054, 16.104], [3.343, 4.368, 13.444], [7.48, 2.869, 18.243], [5.556, 6.361, 19.002], [8.659, 8.971, 14.382], [5.308, 7.571, 12.646], [4.156, 6.526, 11.712], [3.69, 4.82, 16.113], [2.293, 5.923, 18.276]]}, "structure_after_r2SCAN": {"cell_angstrom": [10.5, 10.5, 29.0], "elements": "Si Si O O Si O O Si O Si Si Si O O O O Si Si O O O O Si O O O O O Si O Si O O O O O Si O Si O Si O O O O O O O O O Si O Si Si Si Si O Si O O O O O Si Si O O O O O O Si O O O O O O Hf O O O O O Hf O O Hf O Hf O O Hf O O O Hf Hf O Hf Hf O O Hf O O O O Hf Hf O Hf Hf Hf O O O O Hf O O O O O O O Hf O Hf Hf O O Hf O O O O Hf Hf Hf O Hf O O Ti Ti O O O O O O O C O O Ti Ti O Ti O O O O Ti O C O", "tags": "100111101110010111010010101001011010100111000111111010001110000100111010112212212112222221111121121222211212222121211112221111112122212121211122111111111111111111111111", "positions_angstrom": [[9.168, 6.487, 16.655], [10.06, 7.42, 6.208], [2.42, 7.739, 7.346], [3.563, 7.758, 9.557], [0.384, 2.154, 14.1], [0.658, 3.567, 9.326], [7.82, 5.159, 10.358], [6.4, 3.985, 6.754], [6.099, 0.64, 10.858], [2.473, 1.671, 11.741], [7.782, 1.805, 14.219], [7.18, 6.887, 5.902], [9.618, 8.591, 7.26], [3.983, 1.367, 12.288], [2.889, 2.609, 8.271], [0.42, 9.381, 9.572], [1.24, 4.276, 10.671], [7.388, 3.872, 9.526], [6.654, 5.325, 5.812], [1.894, 5.754, 10.508], [2.307, 5.9, 5.551], [6.117, 7.909, 5.171], [8.047, 6.516, 11.232], [0.992, 3.598, 6.745], [4.194, 4.93, 9.682], [8.722, 7.001, 5.342], [9.296, 9.879, 11.592], [6.251, 1.048, 8.318], [8.091, 9.01, 7.625], [8.455, 5.941, 12.733], [3.432, 8.661, 8.197], [2.069, 0.683, 10.523], [1.345, 1.539, 12.929], [0.709, 1.144, 8.192], [7.721, 3.399, 14.142], [4.889, 4.062, 7.324], [1.679, 7.738, 14.083], [2.571, 5.163, 8.025], [4.986, 8.916, 5.796], [0.042, 10.159, 15.248], [1.469, 0.049, 9.146], [9.232, 7.438, 10.583], [0.806, 8.001, 5.304], [0.138, 6.085, 6.969], [6.625, 2.439, 6.173], [6.55, 1.245, 13.311], [8.116, 2.386, 9.792], [3.314, 10.273, 15.453], [0.033, 4.524, 11.717], [5.914, 3.161, 9.865], [3.43, 6.264, 10.265], [2.778, 10.134, 8.189], [9.441, 9.037, 10.229], [1.266, 2.675, 8.079], [3.678, 4.028, 8.391], [6.469, 0.862, 6.694], [6.697, 7.374, 11.409], [5.436, 0.559, 12.34], [7.786, 1.065, 15.637], [7.447, 4.266, 7.954], [7.717, 10.283, 6.638], [4.834, 8.659, 7.402], [3.55, 8.438, 5.11], [6.61, 1.664, 9.753], [1.484, 5.181, 6.799], [7.299, 7.582, 7.388], [2.354, 3.212, 11.237], [8.228, 9.442, 9.185], [9.404, 1.415, 13.681], [5.354, 0.035, 5.769], [5.189, 9.523, 12.733], [2.321, 7.546, 5.732], [1.669, 10.249, 17.835], [0.06, 3.712, 14.23], [3.358, 4.547, 23.664], [5.804, 8.041, 23.711], [-0.006, 5.814, 17.308], [6.123, 6.289, 21.899], [7.24, 1.041, 22.179], [9.734, 10.637, 17.863], [3.402, 6.286, 21.703], [10.188, 7.938, 19.255], [2.367, 7.946, 19.976], [8.657, 9.789, 21.702], [7.241, 4.54, 22.185], [8.611, 8.041, 23.66], [3.357, 1.042, 23.654], [1.992, 8.038, 22.181], [5.799, 1.036, 23.704], [6.362, 4.68, 18.129], [7.467, 4.678, 20.022], [3.743, 6.082, 15.871], [8.697, 9.944, 19.563], [5.722, 8.319, 16.595], [8.605, 1.043, 23.656], [4.382, 0.996, 18.907], [8.68, 9.895, 16.244], [9.905, 6.289, 23.288], [9.652, 8.016, 16.617], [1.992, 4.54, 22.185], [4.657, 9.787, 23.283], [6.122, 2.791, 21.897], [0.877, 9.79, 21.901], [7.033, 5.239, 14.472], [1.688, 8.053, 15.735], [5.802, 4.536, 23.715], [0.992, 6.283, 13.838], [8.651, 2.794, 21.703], [4.654, 6.288, 23.291], [1.989, 1.041, 22.184], [3.402, 2.797, 21.704], [8.936, 6.416, 19.701], [7.243, 8.039, 22.185], [3.558, 6.209, 19.574], [0.873, 6.288, 21.894], [7.531, 1.019, 20.043], [7.983, 6.271, 17.806], [7.6, 8.026, 20.035], [3.528, 2.575, 19.557], [8.609, 4.547, 23.661], [3.405, 9.787, 21.698], [0.872, 2.79, 21.894], [10.108, 2.785, 18.178], [2.114, 0.953, 20.092], [4.571, 4.186, 18.942], [10.041, 1.067, 20.114], [0.942, 4.374, 18.495], [8.794, 5.842, 15.243], [9.904, 9.788, 23.29], [3.345, 9.834, 19.343], [0.554, 8.037, 23.711], [0.548, 1.041, 23.712], [4.654, 2.789, 23.29], [5.142, 9.025, 19.473], [0.552, 4.537, 23.711], [10.029, 4.705, 19.822], [3.361, 8.04, 23.653], [1.186, 7.774, 17.792], [9.903, 2.79, 23.288], [3.938, 8.418, 15.788], [6.157, 4.885, 16.149], [8.578, 2.81, 19.55], [6.128, 9.788, 21.891], [8.651, 6.291, 21.702], [6.206, 8.194, 18.377], [9.792, 9.814, 13.372], [0.817, 8.767, 13.198], [2.032, 2.661, 18.239], [3.235, 8.389, 17.696], [3.288, 7.84, 13.88], [7.591, 9.438, 17.919], [2.278, 4.553, 20.091], [5.855, 6.814, 13.981], [4.319, 4.364, 13.114], [3.37, 3.812, 16.127], [1.188, 1.855, 15.492], [0.609, 1.243, 18.703], [10.143, 5.217, 13.331], [5.458, 4.239, 12.871], [1.65, 0.154, 15.974], [3.215, 4.437, 13.43], [7.326, 3.004, 18.081], [5.402, 6.504, 18.802], [8.456, 9.16, 14.267], [5.256, 7.668, 12.537], [4.104, 6.525, 11.703], [3.574, 4.94, 16.01], [2.226, 6.028, 18.081]]}, "run_times": ["melt and quench of 2 cells with the learned potential PET-MAD, 64 runs (168 atoms): 2,254 to 6,858 s each on 4 vCPUs (AMD EPYC, Intel Xeon).", "r²SCAN relaxation, 124 runs (168 atoms): 97 to 1,110 s each on 16 vCPUs (AMD EPYC, Intel Xeon).", "HSE06 single point, 4 runs (168 atoms): 434 to 783 s each on 16 vCPUs (AMD EPYC, Intel Xeon)."]}